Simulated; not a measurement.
{"series": "Capture at the (+2/+1) level of interstitial Al, in several hosts", "what_changes": "the host", "about": "These values are gathered from the members' own records, and the series may have further members that aren't given here. A pair of members is compared in the methods that have both. The methods disagree on it if two put it in opposite orders, each by more than any stated margin, and it's otherwise too close to tell if one is within that margin. Signs are counted likewise. A percentage is null where the mean size is within the margin. Agreement between methods doesn't show that they're right.", "quantities": [{"quantity": "the level above the valence band, in eV", "methods_and_checks": ["DFT, in supercells of 120 to 224 sites, with the screened hybrid HSE06, r²SCAN with 1/ε∞ of exact exchange (DD-r²SCAN), the middle-range hybrid HISS and plain r²SCAN. Each has its own band edges and its own curves, along the line between the two charges' minima. A small v is a vacancy. HSE06's levels passed their lab check, missing 55 measured ones, mostly in Si, Ge and GaN, by 0.13 eV on average (10% of the gap), while HISS's and r²SCAN's failed it. HSE06's differences within a host missed by 0.14 eV, nearly their own mean size, its only three in oxides were about 0.4 eV too shallow, and no gate oxide or silicon nitride was checked."], "members": [{"member": "Al_i in silicon", "note": "It's outside the gap in r²SCAN.", "HSE06": 0.2, "DD-r²SCAN": 0.2, "HISS": 0.41, "r²SCAN": -0.03}, {"member": "Al_i in wurtzite AlN", "note": "+2 is never the stable charge.", "HSE06": 3.48, "DD-r²SCAN": 4.13, "HISS": 4.04, "r²SCAN": 3.04}, {"member": "Al_i in α-Al₂O₃", "note": "+2 is never the stable charge.", "HSE06": 6.16, "DD-r²SCAN": 7.46, "HISS": 6.93, "r²SCAN": 5.57}], "agreement": {"margin": 0.03, "all methods": {"on_each_member's_sign": {"agree": 2, "disagree": 0, "too_close_to_tell": 1}, "on_each_pair's_order": {"agree": 3, "disagree": 0}}, "DD-r²SCAN against HSE06": {"on_each_member's_sign": {"agree": 3, "disagree": 0}, "on_each_pair's_order": {"agree": 3, "disagree": 0}, "mean_difference": 0.65, "mean_absolute_difference_as_percent_of_the_mean_size": 19.8, "mean_absolute_difference_in_changes_between_members_as_percent_of_their_mean_size": 21.8}, "HISS against HSE06": {"on_each_member's_sign": {"agree": 3, "disagree": 0}, "on_each_pair's_order": {"agree": 3, "disagree": 0}, "mean_difference": 0.513, "mean_absolute_difference_as_percent_of_the_mean_size": 15.7, "mean_absolute_difference_in_changes_between_members_as_percent_of_their_mean_size": 9.4}, "r²SCAN against HSE06": {"on_each_member's_sign": {"agree": 2, "disagree": 0, "too_close_to_tell": 1}, "on_each_pair's_order": {"agree": 3, "disagree": 0}, "mean_difference": -0.42, "mean_absolute_difference_as_percent_of_the_mean_size": 12.8, "mean_absolute_difference_in_changes_between_members_as_percent_of_their_mean_size": 6.0}}}, {"quantity": "the mean of the two charges' relaxation energies, in eV", "methods_and_checks": ["DFT, in supercells of 120 to 224 sites, with the screened hybrid HSE06, r²SCAN with 1/ε∞ of exact exchange (DD-r²SCAN), the middle-range hybrid HISS and plain r²SCAN. Each has its own band edges and its own curves, along the line between the two charges' minima. A small v is a vacancy. These missed their lab check: 20 in HSE06, mostly in GaN, were too large by 0.17 eV on average (53% of their mean), as an offset and not a factor, though changes within a host were good to 28%."], "members": [{"member": "Al_i in silicon", "HSE06": 0.01, "DD-r²SCAN": 0.01, "HISS": 0.01, "r²SCAN": 0.01}, {"member": "Al_i in wurtzite AlN", "note": "+2 is never the stable charge.", "HSE06": 1.28, "DD-r²SCAN": 1.34, "HISS": 1.39, "r²SCAN": 1.24}, {"member": "Al_i in α-Al₂O₃", "note": "+2 is never the stable charge.", "HSE06": 1.81, "DD-r²SCAN": 2.0, "HISS": 2.05, "r²SCAN": 1.71}], "agreement": {"margin": 0.03, "all methods": {"on_each_member's_sign": {"agree": 2, "disagree": 0, "too_close_to_tell": 1}, "on_each_pair's_order": {"agree": 3, "disagree": 0}}, "DD-r²SCAN against HSE06": {"on_each_member's_sign": {"agree": 2, "disagree": 0, "too_close_to_tell": 1}, "on_each_pair's_order": {"agree": 3, "disagree": 0}, "mean_difference": 0.0833, "mean_absolute_difference_as_percent_of_the_mean_size": 8.1, "mean_absolute_difference_in_changes_between_members_as_percent_of_their_mean_size": 10.6}, "HISS against HSE06": {"on_each_member's_sign": {"agree": 2, "disagree": 0, "too_close_to_tell": 1}, "on_each_pair's_order": {"agree": 3, "disagree": 0}, "mean_difference": 0.117, "mean_absolute_difference_as_percent_of_the_mean_size": 11.3, "mean_absolute_difference_in_changes_between_members_as_percent_of_their_mean_size": 13.3}, "r²SCAN against HSE06": {"on_each_member's_sign": {"agree": 2, "disagree": 0, "too_close_to_tell": 1}, "on_each_pair's_order": {"agree": 3, "disagree": 0}, "mean_difference": -0.0467, "mean_absolute_difference_as_percent_of_the_mean_size": 4.5, "mean_absolute_difference_in_changes_between_members_as_percent_of_their_mean_size": 5.6}}}, {"quantity": "the classical barrier to capturing an electron, in eV, where the level is in the gap and the curves give one under 2.5", "methods_and_checks": ["DFT, in supercells of 120 to 224 sites, with the screened hybrid HSE06, r²SCAN with 1/ε∞ of exact exchange (DD-r²SCAN), the middle-range hybrid HISS and plain r²SCAN. Each has its own band edges and its own curves, along the line between the two charges' minima. A small v is a vacancy. These missed their lab check: half of 16 in HSE06 were 0.12 to 2.3 eV where the measured activation energy is under 0.09, so a high one doesn't show that the real capture is slow."], "members": [{"member": "Al_i in silicon", "note": "HSE06's is over 2.5."}, {"member": "Al_i in wurtzite AlN", "note": "+2 is never the stable charge."}, {"member": "Al_i in α-Al₂O₃", "note": "+2 is never the stable charge. HSE06's, DD-r²SCAN's and HISS's rest on an extended curve.", "HSE06": 0.01, "DD-r²SCAN": 0.08, "HISS": 0.03, "r²SCAN": 0.0}]}, {"quantity": "the classical barrier to capturing a hole, in eV, where the level is in the gap and the curves give one under 2.5", "methods_and_checks": ["DFT, in supercells of 120 to 224 sites, with the screened hybrid HSE06, r²SCAN with 1/ε∞ of exact exchange (DD-r²SCAN), the middle-range hybrid HISS and plain r²SCAN. Each has its own band edges and its own curves, along the line between the two charges' minima. A small v is a vacancy. These missed their lab check: half of 16 in HSE06 were 0.12 to 2.3 eV where the measured activation energy is under 0.09, so a high one doesn't show that the real capture is slow."], "members": [{"member": "Al_i in silicon"}, {"member": "Al_i in wurtzite AlN", "note": "+2 is never the stable charge."}, {"member": "Al_i in α-Al₂O₃", "note": "+2 is never the stable charge. HSE06's is over 2.5."}]}]}